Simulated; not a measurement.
{"formula": "KScSiS4", "space_group": "P2_1", "property": "Bader charges", "method": {"name": "r²SCAN, with Bader's analysis of the density", "program": "our DFT code", "known_error": "In our tests on over 100 crystals, our DFT code's and VASP's mean charges of an element differed by 0.01 e in the median, and by about 0.3 e at most, in perchlorates, where our DFT code's match a calculation with all the electrons."}, "notes": ["A Bader charge is not an oxidation state: in a salt it's usually smaller, and in an alloy it also counts how the atoms share the space.", "Our own script averages the atoms' charges, and gives any maximum of the density on a bond between two like atoms of a non-metal or metalloid to those atoms.", "The remaining notes are on the crystal's structure and ground state.", "The gap in r²SCAN is typically 20 to 30% too narrow, by our tests."], "structure": {"cell": {"a": 6.176, "b": 6.502, "c": 8.534, "beta": 107.76}, "sites": [["K", "2a", 0.2395, 0, 0.4382], ["Sc", "2a", 0.2695, 0.9819, 0.9518], ["Si", "2a", 0.2764, 0.5179, 0.1667], ["S", "2a", 0.0589, 0.5787, 0.9281], ["S", "2a", 0.0733, 0.5149, 0.3235], ["S", "2a", 0.4751, 0.2535, 0.7896], ["S", "2a", 0.4865, 0.253, 0.1901]], "relaxed_in": "r²SCAN", "starting_structure": "a calculated one from the Open Quantum Materials Database"}, "values": {"mean_charges_e": {"K": 0.86, "Sc": 1.9, "Si": 2.73, "S": -1.37}, "mean_basin_volumes_Å3": {"K": 22.0, "Sc": 10.7, "Si": 5.2, "S": 31.3}}, "ground_state": {"method": "r²SCAN", "program": "our DFT code", "energy_above_hull_meV_per_atom": 21, "magnetic_order": "none"}, "run_times": {"this_property": ["Our DFT code, r²SCAN single point with Bader charges (14 atoms, 120 k-points): 58 s on 4 vCPUs (Intel Xeon)."]}}